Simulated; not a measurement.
{"formula": "Na2TiO3", "space_group": "C2/c", "property": "Seebeck coefficient against doping and temperature", "of": {"carriers": "holes"}, "method": {"name": "Boltzmann equation at a constant relaxation time, on HSE06's bands with spin–orbit coupling, as our own script fitted them to its levels and r²SCAN's", "program": "The DFT code and BoltzTraP2 26.3.1", "known_error": "In our only tests with gaps over 1 eV in r²SCAN, on three oxides and TiCoSb, whose gaps reach 2.2 eV, it fell short of all 14 measured coefficients, typically by a third."}, "notes": ["BoltzTraP2 interpolated the bands from 184 k-points that symmetry leaves distinct, and misses further points near the edges by about 1 meV.", "Each mass is that of one parabolic band with as many holes and the same conductivity or Seebeck coefficient.", "The values without an axis are for grains of all orientations side by side. In so low a symmetry the axes are the conductivity's principal ones, which are found anew at each doping and temperature.", "While one sign of carrier conducts, the coefficient depends on how the relaxation time changes with energy, and not on its length. The second set of values has scattering in proportion to the density of states, which in doped crystals missed measurements by more, nearly always falling short, and sometimes had the wrong sign.", "Doping only moves the Fermi level in the static crystal's bands, which is crude at 10²¹ per cm³. Phonon drag and polarons are left out, and whether the crystal can be so doped or so heated isn't calculated.", "The remaining notes are on the crystal's structure and ground state.", "In a wide-gap oxide of Ti, V, Nb, Ta, Mo or W, the gap in r²SCAN is typically 0 to 15% below the measured edge of absorption, by our tests."], "caution": "Some of these results are doubtful; see the notes after them.", "values": {"net_doping_per_cm3": [1e+18, 1e+19, 1e+20, 1e+21], "seebeck_coefficient_microvolt_per_K": {"300 K": [622, 426, 243, 129], "600 K": [777, 579, 384, 208], "900 K": [843, 645, 447, 256]}, "seebeck_coefficient_with_scattering_by_density_of_states_microvolt_per_K": {"300 K": [528, 330, 143, 6], "600 K": [655, 456, 261, 87], "900 K": [734, 536, 339, 152]}, "seebeck_coefficient_by_axis_microvolt_per_K": {"best conducting": {"300 K": [621, 424, 242, 132], "600 K": [781, 583, 388, 211], "900 K": [846, 648, 450, 258]}, "second": {"300 K": [609, 412, 225, 150], "600 K": [795, 596, 400, 217], "900 K": [851, 653, 455, 261]}, "third": {"300 K": [646, 449, 271, 92], "600 K": [747, 549, 354, 181], "900 K": [820, 622, 425, 236]}}, "conductivity_over_relaxation_time_1e18_per_ohm_m_s": {"300 K": [0.013, 0.13, 1.2, 8.6], "600 K": [0.0075, 0.075, 0.73, 6.3], "900 K": [0.0052, 0.052, 0.51, 4.8]}, "conductivity_over_relaxation_time_by_axis_1e18_per_ohm_m_s": {"best conducting": {"300 K": [0.024, 0.24, 2.3, 16], "600 K": [0.014, 0.14, 1.4, 12], "900 K": [0.01, 0.1, 1.0, 9.3]}, "second": {"300 K": [0.0081, 0.08, 0.74, 5.2], "600 K": [0.0042, 0.042, 0.42, 3.8], "900 K": [0.0031, 0.031, 0.31, 2.9]}, "third": {"300 K": [0.0059, 0.058, 0.56, 4.3], "600 K": [0.0039, 0.039, 0.38, 2.9], "900 K": [0.0024, 0.024, 0.23, 2.1]}}, "fermi_level_below_the_valence_band_top_eV": {"300 K": [-0.12, -0.06, 0.01, 0.1], "600 K": [-0.33, -0.21, -0.09, 0.04], "900 K": [-0.57, -0.39, -0.21, -0.02]}, "conductivity_mass_in_electron_masses": {"300 K": [2.2, 2.2, 2.4, 3.3], "600 K": [3.8, 3.8, 3.9, 4.4], "900 K": [5.4, 5.5, 5.5, 5.9]}, "seebeck_mass_in_electron_masses": {"300 K": [2.7, 2.7, 3.0, 4.9], "600 K": [4.5, 4.5, 4.6, 5.1], "900 K": [5.0, 5.0, 5.0, 5.1]}, "highest_power_factor_over_relaxation_time_1e10_W_per_m_K2_s": {"300 K": 14, "600 K": 27, "900 K": 31}, "doping_at_that_power_factor_per_cm3": {"300 K": 1e+21, "600 K": 1e+21, "900 K": 1e+21}, "seebeck_coefficient_at_that_power_factor_microvolt_per_K": {"300 K": 129, "600 K": 208, "900 K": 256}, "gap_of_these_bands_eV": 5.4}, "structure": {"cell": {"a": 9.891, "b": 6.445, "c": 5.531, "beta": 115.64}, "sites": [["Na", "8f", 0.1651, 0.0828, 0.0637], ["Ti", "4e", 0, 0.4161, 0.25], ["O", "4e", 0, 0.1415, 0.25], ["O", "8f", 0.1364, 0.4483, 0.065]], "relaxed_in": "r²SCAN", "starting_structure": "a calculated one from the Materials Cloud three-dimensional crystals database, as copied in the data set Massive Atomic Diversity"}, "ground_state": {"method": "r²SCAN", "program": "dft", "energy_above_hull_meV_per_atom": 0, "magnetic_order": "none"}, "notes_on_the_results": {"notes": ["The bands are r²SCAN's, corrected by a fit to HSE06's own levels at 46 k-points. Near the edges the fit misses a point that is left out of it by about 6 meV, on average.", "The bands have a gap of 5.40 eV, against a gap of 4.15 eV in r²SCAN with spin–orbit coupling.", "Within 0.3 eV of their top, the valence bands have maxima at Γ (one valley), at Γ (one valley, 0.10 eV lower), at the zone-boundary point k = (0, 0, 0.5) (one valley, 0.26 eV lower) and at Γ (one valley, 0.27 eV lower). Here k is in the reciprocal axes of the conventional cell. Valleys with a barrier of under 15 meV between them count as one.", "The highest power factor is sought among the dopings of 10¹⁷ to 10²¹ per cm³ that give the coefficient the carriers' own sign, and leave the Fermi level within 0.5 eV of the gap. At 300, 600 and 900 K it is still rising at one of those limits."]}, "run_times": {"this_property": ["r²SCAN+SOC single point with band energies, 5 runs (12 atoms, 60 k-points): from 7 s (bands at 10 k-points) to 19 s (bands at 76 k-points) on 16 vCPUs (AMD EPYC), summing to 67 s.", "Gaussian-process model of a hybrid's correction to the bands, 3 runs: 1 to 2 s each on 4 vCPUs (Intel Xeon), summing to 5 s.", "HSE06+SOC single point with band energies, 2 runs (12 atoms, 3×3×3 k-mesh, light settings): 58 s (bands at 16 k-points) and 59 s (bands at 20 k-points) on 16 vCPUs (AMD EPYC).", "BoltzTraP2, band interpolation and Boltzmann transport (12 atoms, 12 bands, 184 irreducible k-points): 6 s on 4 vCPUs (Intel Xeon).", "BoltzTraP2, band interpolation and search for valleys (12 atoms, 12 bands, 184 irreducible k-points): 2 s on 4 vCPUs (Intel Xeon).", "Together these used 50 vCPU-minutes."]}}